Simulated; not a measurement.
{"formula": "Ti2WGa", "space_group": "P4/mmm", "property": "plasma frequency and Fermi velocity", "method": {"name": "r²SCAN", "program": "The DFT code and BoltzTraP2 26.3.1", "known_error": "In our tests on 28 metals, its plasma frequencies missed the measured ones by 13% in the median and were mostly too high, most of all in the magnets Fe and FeSn, at 1.7 and 2.6 times the measured."}, "notes": ["BoltzTraP2 interpolated the bands from 288 irreducible k-points. The sums over the Fermi surface are at 300 K, without spin–orbit coupling. The plasma frequency is Drude's, unscreened. All electrons are taken to have one mean free path λ, which isn't calculated. Correlations that make electrons heavier are left out."], "caution": "The crystal's structure or ground state is in some doubt; see the notes after the results.", "structure": {"cell": {"a": 3.245, "c": 6.001}, "sites": [["Ti", "2g", 0, 0, 0.2424], ["W", "1c", 0.5, 0.5, 0], ["Ga", "1d", 0.5, 0.5, 0.5]], "relaxed_in": "r²SCAN", "starting_structure": "a calculated one from the Open Quantum Materials Database"}, "values": {"plasma_frequency_eV": 4.2, "rms_fermi_velocity_1e5_m_per_s": 4.49, "resistivity_times_mean_free_path_1e-16_ohm_m2": 13.0, "lowest_plasma_frequency_eV": 3.46, "highest_plasma_frequency_eV": 4.53, "resistivity_times_mean_free_path_along_best_axis_1e-16_ohm_m2": 11.5, "resistivity_times_mean_free_path_along_worst_axis_1e-16_ohm_m2": 17.6}, "ground_state": {"method": "r²SCAN", "program": "dft", "energy_above_hull_meV_per_atom": 21, "magnetic_order": "none"}, "notes_on_the_results": {"notes": ["The plasma frequency is 4.53 eV in the ab plane and 3.46 along c, with a root mean square of 4.20. On their own k-mesh, these sums have 0.53 states per eV and atom at the Fermi level.", "The resistivity times λ is 11.5 × 10⁻¹⁶ Ω m² in the ab plane and 17.6 along c, with a harmonic mean of 13.0.", "The remaining notes are on the crystal's structure and ground state.", "Learned potentials relaxed some other structures of this formula and put them higher, and DFT didn't calculate them, so one may still be lower."]}, "run_times": {"this_property": ["r²SCAN single point with band energies, 3 runs (4 atoms, 720 k-points): from 8 s (bands at 126 k-points) to 19 s (bands at 320 k-points) on 4 vCPUs (AMD EPYC), summing to 37 s.", "BoltzTraP2, band interpolation and Boltzmann transport, 2 runs (4 atoms, 6 bands): 4 s (288 irreducible k-points) and 5 s (126 irreducible k-points) on 4 vCPUs (Intel Xeon).", "Together these used 3.1 vCPU-minutes."]}}